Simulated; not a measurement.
{"formula": "Sr2NpPuO6", "space_group": "P2_1/c", "property": "magnetic ordering temperature, exchange couplings and magnons", "method": {"name": "r²SCAN+U (U = 1 eV on Np and 1 eV on Pu) fit to collinear orders' energies, with a classical Monte Carlo", "program": "The DFT code and UppASD 6.0.2", "known_error": "Our tests had too few crystals with such spins to give its error."}, "notes": ["Because of the f moments of Np and Pu, none of the figures below is given as a value.", "The couplings are from the energies of collinear orders, with the relaxed crystal held. 26 runs were made, in cells of up to 40 atoms. The k-meshes have 16 to 36 points.", "The Curie–Weiss temperature is much rougher than an ordering temperature, and can have the wrong sign where couplings compete.", "With a U the couplings and magnons may still be too strong. Classical spins order too low, which can hide that in the temperature.", "The remaining notes are on the crystal's structure and ground state.", "The ground state's moments on neptunium and plutonium are the spins alone, without the orbital moments that spin–orbit coupling brings. The real moments on neptunium and plutonium, and their order, may be quite different, or they may vanish.", "r²SCAN+U can choose the wrong magnetic order, or give one to a crystal that really has none."], "caution": "Some of these results are doubtful; see the notes after them.", "structure": {"cell": {"a": 5.989, "b": 6.165, "c": 10.477, "beta": 125.06}, "sites": [["Sr", "4e", 0.2408, 0.0471, 0.753], ["Np", "2a", 0, 0, 0], ["Pu", "2d", 0.5, 0, 0.5], ["O", "4e", 0.1424, 0.2035, 0.4395], ["O", "4e", 0.2489, 0.7006, 0.447], ["O", "4e", 0.356, 0.0465, 0.2501]], "relaxed_in": "r²SCAN+U (U = 1 eV on Np and 1 eV on Pu)", "starting_structure": "a calculated one from the Alexandria database"}, "values": {"curie_temperature_K": null}, "ground_state": {"method": "r²SCAN+U", "program": "dft", "energy_above_hull_meV_per_atom": 21, "magnetic_order": "ferromagnetic"}, "notes_on_the_results": {"notes": ["They are fitted to E = −Σ J e·e over pairs of unit vectors, so a positive J favours parallel spins. There are 16 couplings, out to 8.6 Å, which take in those of longer bonds. Of the couplings, 2 are too small to tell from none, and taken as none. The fit has no separate term for 5 bonds within that reach, the shortest at 7.38 Å, so their couplings are either missing or taken in by others. The fit misses the energies by 0.01 meV per spin, where those energies span 12 meV per spin. The spins are Np 3.0 and Pu 4.0 μB, by the orders' net moments. Spin–orbit coupling is left out, and the functional describes the f moments of Np and Pu badly, so what follows may be far from the truth.", "The chief couplings in meV, each with the first atom's number of such neighbours: Np–Pu +3.17 (2 at 4.29 Å), +1.93 (2 at 4.29 Å), +0.77 (2 at 4.29 Å); Np–Np −0.03 (2 at 5.99 Å), −0.09 (4 at 6.07 Å), −0.05 (4 at 6.07 Å), −0.04 (2 at 6.16 Å), −0.04 (2 at 8.58 Å), +0.44 (2 at 8.59 Å); Pu–Pu +0.09 (2 at 5.99 Å), +0.11 (4 at 6.07 Å), +0.04 (4 at 6.07 Å), +0.11 (2 at 6.16 Å), +0.21 (2 at 8.58 Å).", "All of one atom's couplings add up to: Np +11.8, Pu +13.2 meV.", "In the model this order is stable against every small turn, so no spiral, canting or other order lies lower.", "In a classical Monte Carlo (UppASD) it orders at 34 K, against 48 K in mean field. The Curie–Weiss temperature is +47 K for these classical spins.", "Magnons, by UppASD's linear spin-wave theory without anisotropy: their band is 14 meV wide, and the stiffness D of ħω = Dq² is 23 meV Å², the geometric mean of three principal values that run from 12 to 33. That is an exchange stiffness A of 0.41 pJ/m.", "With the same couplings, quantum spins that all had one S would have mean-field and Curie–Weiss temperatures (S + 1)/S times as large as these classical ones. But the model's moments differ in size, and if the real spins do too, no such factor holds."]}, "run_times": {"this_property": ["r²SCAN+U single point, 24 runs (spin-polarised): from 49 s to 5.9 min (both of those: 40 atoms, 16 k-points) on 16 vCPUs, summing to 57 min.", "r²SCAN+U single point, 2 runs (20 atoms, 36 k-points, spin-polarised): 2.8 to 3.2 min each on 4 vCPUs (Intel Xeon).", "UppASD, classical Heisenberg Monte Carlo temperature scan with the model's ground state and spin waves (4 spins and 42 couplings per cell, supercells of some thousands of spins): 20 s on 16 vCPUs (AMD EPYC).", "Together these used 16 vCPU-hours."]}}